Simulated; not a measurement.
{"material": "amorphous Y₅₁Zr₂₉Lu₁₂Ti₈ oxide", "nominal_atomic_percent": {"Lu": 4.47, "O": 62.76, "Ti": 2.98, "Y": 18.99, "Zr": 10.8}, "how_its_cells_were_made": "The learned potential PET-MAD-S 1.6 cooled 6 melts of about 102 atoms (starting temperature 4000 to 4300 K) at 91 to 270 K/ps, with its pressure corrected to DFT's, to 45% of their starting temperature, and then to 300 K in a few ps. VASP, in r²SCAN+rVV10 without spin, then relaxed each glass's atoms and volume at 0 K. Springs kept the hot anions from pairing. So fast a quench leaves more disorder than a real glass has, and the composition may really crystallise or unmix.", "cell": "Number 6 of 6. One cell's values scatter about the glass's.", "atoms_in_the_cell": {"Lu": 5, "O": 64, "Ti": 3, "Y": 19, "Zr": 11}, "structure": {"method": "A learned potential's quench, last relaxed in r²SCAN+rVV10 by our DFT code.", "cubic_cell_side_angstrom": 11.145, "positions_angstrom": {"Lu": [[3.44, 2.73, 10.34], [6.96, 10.79, 7.32], [5.39, 8.08, 6.2], [7.08, 2.47, 5.23], [0.27, 6.39, 7.01]], "O": [[0.58, 4.71, 5.56], [4.77, 7.65, 3.94], [0.27, 10.29, 9.08], [3.6, 0.62, 3.26], [6.87, 10.43, 9.43], [9.28, 10.69, 1.16], [4.72, 4.2, 0.23], [4.55, 7.02, 8.09], [7.56, 4.05, 1.56], [5.19, 5.9, 5.77], [8.89, 4.26, 5.88], [7.35, 1.64, 0.8], [9.55, 8.23, 2.6], [1.57, 2.93, 9.07], [5.14, 10.12, 0.33], [1.97, 6.5, 2.84], [7.52, 7.23, 6.72], [2.0, 4.03, 0.39], [10.3, 5.04, 8.54], [1.78, 5.4, 8.15], [4.96, 9.68, 7.62], [6.83, 7.19, 9.47], [1.78, 1.3, 0.03], [10.03, 5.52, 3.04], [6.89, 9.82, 2.66], [2.5, 6.62, 5.51], [3.36, 9.05, 2.26], [5.63, 1.02, 5.93], [6.71, 9.6, 5.47], [4.53, 1.56, 0.71], [8.91, 2.0, 4.29], [4.49, 7.11, 11.07], [6.47, 4.27, 4.11], [7.38, 6.71, 4.16], [5.78, 6.11, 2.03], [3.97, 4.65, 3.14], [6.55, 1.43, 3.34], [7.76, 4.45, 9.78], [0.96, 0.58, 2.39], [10.44, 7.96, 6.02], [8.07, 1.42, 6.85], [0.6, 10.49, 6.39], [0.49, 8.92, 0.8], [2.88, 9.48, 9.76], [10.46, 7.85, 8.84], [3.45, 9.64, 5.32], [2.73, 1.16, 6.78], [1.19, 3.67, 3.0], [6.54, 3.78, 6.99], [8.89, 1.9, 9.78], [9.08, 10.0, 6.93], [0.47, 1.92, 5.04], [1.33, 6.52, 10.82], [4.17, 4.2, 8.59], [1.05, 9.38, 3.83], [10.58, 2.02, 7.6], [9.88, 2.36, 1.9], [9.47, 10.64, 3.79], [1.47, 8.27, 7.74], [9.66, 5.78, 0.33], [7.53, 7.9, 0.79], [4.99, 1.53, 9.19], [3.2, 3.89, 5.9], [10.81, 3.23, 10.89]], "Ti": [[10.76, 9.27, 7.39], [5.37, 5.79, 3.77], [8.28, 9.21, 1.68]], "Y": [[5.33, 8.28, 1.69], [8.83, 6.59, 9.6], [10.29, 3.71, 4.14], [3.32, 5.69, 1.06], [0.04, 6.75, 1.65], [5.22, 8.71, 9.59], [8.12, 6.03, 2.13], [2.75, 10.13, 7.54], [1.27, 2.92, 6.86], [3.15, 11.03, 1.21], [1.93, 0.34, 4.64], [8.59, 8.52, 5.02], [5.35, 10.88, 4.18], [5.66, 5.44, 9.77], [8.67, 3.23, 7.99], [11.05, 1.27, 9.56], [5.65, 3.1, 1.99], [9.94, 0.71, 5.87], [4.57, 2.41, 7.21]], "Zr": [[2.71, 8.22, 4.0], [8.44, 1.01, 2.58], [7.28, 5.47, 5.88], [8.73, 3.29, 0.1], [0.79, 2.52, 1.39], [0.76, 4.71, 9.85], [1.13, 8.54, 9.9], [2.21, 4.89, 4.3], [3.56, 5.6, 7.2], [6.08, 0.61, 10.67], [11.01, 10.06, 2.39]]}}, "density": {"method": "The volume that VASP's r²SCAN+rVV10 gave after the learned potential's quench.", "known_error": "It was 4% from the measured density (root mean square) in 45 oxide glasses and dense films.", "g_per_cm3": 5.68}, "thermal_conductivity": {"method": "Calculated by the harmonic theory of Allen and Feldman, in r²SCAN+rVV10 without spin, by our plane-wave PAW DFT code. That relaxed the cell's atoms again at its volume, to 0.003 eV/Å, and found its force constants by perturbation theory, at 500 eV and Γ. They were interpolated to 4×4×4 wavevectors, with the long-ranged forces of the Born charges. A mode's diffusivity sums its couplings to the others by the heat flux, and we gave that sum's delta function a Gaussian's standard deviation of 1 meV, which is four spacings of the lower half of the modes. The modes have Bose–Einstein statistics, and the structure is frozen at every temperature. Anharmonicity, the long free paths of sound waves, any electrons' heat and a film's interfaces are left out.", "known_error": "It usually reads low, and it failed its check on films. For about 55 bulk oxide glasses at room temperature, it gave a median 0.8 of the measured value, and 0.65 to 1.1 for eight in ten. About a quarter of those were measured as diffusivities, which we multiplied by our own heat capacities. For 19 oxide and nitride films the median was 0.8 too, but that range was 0.5 to 1.6, and it predicted the changes between one laboratory's films no better than assuming none. In–Zn and In–Ga–Zn oxides read 0.45 to 0.75, and no oxide of Hf or Zr could be checked. Other temperatures are nearly unchecked, and the cold values can be much lower still, as Si₃N₄'s was at 100 K.", "at_300_k_w_per_m_k": 0.894, "along_x_y_and_z_at_300_k_w_per_m_k": [0.899, 0.885, 0.898], "by_temperature_w_per_m_k": {"100 K": 0.446, "150 K": 0.624, "200 K": 0.749, "250 K": 0.835, "300 K": 0.894, "400 K": 0.965, "500 K": 1.0, "600 K": 1.03}}, "dielectric_response": {"method": "Perturbation theory in r²SCAN+rVV10 by our DFT code, on a shifted 2×2×2 mesh, with the ions' part from the harmonic modes at Γ. One soft mode can dominate that part in a cell.", "known_error": "These weren't themselves checked against measurements. In 356 oxide cells both constants were a median 2% above those of a method in VASP, whose static constant erred by about 25% against measured oxides. That one was 1.6 to 1.8 times too high for five of nine films with much La or Zr, and only 0.4 to 0.6 of the four highest measured constants, those of Nb₂O₅, SrTa₂O₆, LaLuO₃ and a bismuth borate.", "electronic_dielectric_constant": 4.17, "static_dielectric_constant": 18.8, "mean_born_charges_e": {"Lu": 3.63, "O": -2.45, "Ti": 4.21, "Y": 3.81, "Zr": 4.89}}, "notes_on_the_results": {"remarks": ["1 of the 6 melts showed Bragg peaks at first, and ended amorphous only when cooled again, faster."]}, "run_times": ["r²SCAN+rVV10 relaxation, perturbation theory with a field and Allen–Feldman sums in our DFT code (102 atoms): 603 s on 16 vCPUs (AMD EPYC)."]}